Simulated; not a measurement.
{"formula": "ScInS3", "space_group": "Cmc2_1", "property": "point defect", "of": {"defect": "S vacancy", "site": ["S", "4a", 0, 0.2738, 0.2669]}, "method": {"name": "DD-RSH-CAM supercell at one k-point, with the atoms held where r²SCAN+rVV10 left them after a search in PBEsol, and corrected for its size", "program": "VASP 6.6.1, with our DFT code for the band gap and the permittivities, and pydefect 0.10.1 for the correction", "known_error": "Seven anion vacancies' levels were 0.2 eV from measured ones on average."}, "notes": ["Only the nearest neighbours are listed, so longer bonds may be left out.", "The remaining notes are on the crystal's structure and ground state.", "The gap in r²SCAN+rVV10 is typically 20 to 30% too narrow, by our tests."], "caution": "Some of these results are doubtful; see the notes after them.", "values": {"host_band_gap_eV": 3.21, "stable_charges": [2, 0], "further_charges_may_be_stable": true, "transition_levels": [{"charges": "+2/0", "above_valence_band_eV": 1.67, "below_conduction_band_eV": 1.54}]}, "structure": {"cell": {"a": 3.87, "b": 19.009, "c": 6.332}, "sites": [["Sc", "4a", 0, 0.1698, 0], ["In", "4a", 0, 0.3897, 0.0615], ["S", "4a", 0, 0.0602, 0.7466], ["S", "4a", 0, 0.2738, 0.2669], ["S", "4a", 0, 0.3924, 0.682]], "relaxed_in": "r²SCAN+rVV10", "starting_structure": "a calculated one from the Alexandria database"}, "ground_state": {"method": "r²SCAN+rVV10", "program": "our DFT code", "energy_above_hull_meV_per_atom": 52, "magnetic_order": "none"}, "notes_on_the_results": {"notes": ["Charges from +2 to 0 were calculated, in a supercell of 50 atoms whose images lie 10.0 Å apart. There, at one mean-value k-point, away from Γ, VASP relaxed ten defect structures with PBEsol, and then, with r²SCAN+rVV10, the best at each charge that the defect held. A relaxation stops, often at its first step in the second functional, once it is predicted to gain under 4 meV more in the first or 8 meV in the second, and that gain is counted. One that runs out of steps may have up to 50 meV left. The size correction (after Kumagai and Oba) uses a static permittivity of 7.9 to 15.0 by axis. Of three sites it is on the one that is lowest at a charge of +2, by 0.03 and 0.62 eV in PBEsol. Its other charges were started only there, and on another site its levels may differ.", "VASP then ran DD-RSH-CAM on three of the defect's structures and on the perfect cell, with the atoms held. Those are the states that were stable in r²SCAN or might become so, and the hybrid hasn't tested any other charge. The valence-band top is the perfect cell's highest level, moved by r²SCAN's step from its k-point to the true top, and the gap of 3.2 eV is DD-RSH-CAM's by our DFT code. DD-RSH-CAM's share of exact exchange falls from 100% at short range to 16% at long range, which is the inverse of the crystal's electronic permittivity, and is half way between at 0.4 Å.", "As the Fermi level rises through the gap, the defect's charge seems to go from +2 to 0. (+2/0) lies 1.67 eV above the valence-band top and 1.54 eV below the conduction-band bottom. It takes more than one electron at once (negative U), and there the charge +1 lies 0.43 eV higher. No negative state was found to be stable in the gap.", "Counting from the valence-band top, the study from r²SCAN+rVV10's energies, in HSE06's gap of 2.7 eV, has (+2/0) at 1.28 eV. That puts (+2/0) 1.39 eV below HSE06's conduction-band bottom.", "At a charge of +2, one In atom nearby moves 1.6 Å away from the site, and then has 5 S at 2.49 to 2.98 Å. At a charge of 0, one In atom nearby moves 1.1 Å towards the site, and then has 3 S at 2.59 to 2.67 Å.", "No run was made at a negative charge, since the search stops where PBEsol shows no level of the defect's own for more electrons, so such a state isn't ruled out.", "The study in r²SCAN has these doubts, which the hybrid hasn't tested. A separate search, for the crystal's doping limits, found this defect lower, with a formation energy at the valence-band top of 3.21 eV at a charge of −1 and 5.51 eV at −2, though perhaps on another site. So a stable charge or a level may be missing or wrong here."]}, "run_times": {"this_property": ["Our DFT code, r²SCAN DFPT permittivity and Born charges with their ground state (10 atoms, 60 k-points, further k-points of its own for the field's response): 79 s on 4 vCPUs (Intel Xeon Platinum 8375C).", "Our DFT code, RPA@r²SCAN dielectric matrix at one q-point with its ground state (10 atoms, 6 k-points, 972 empty bands, 150 eV screening cutoff): 43 s on 16 vCPUs (AMD EPYC).", "Our DFT code, DD-RSH-CAM single point (10 atoms, 36 k-points): 42 s on 16 vCPUs (AMD EPYC).", "Our DFT code, DD-RSH-CAM's screened stand-in single point with band energies (10 atoms, 36 k-points, bands at 1 k-point): 52 s on 16 vCPUs (AMD EPYC).", "Our DFT code, r²SCAN single point, 2 runs (10 atoms): 6 s (36 k-points) and 12 s (200 k-points) on 4 vCPUs (AMD EPYC).", "Our DFT code, r²SCAN single point with band energies, 2 runs (10 atoms, 36 k-points): 6 s (bands at 14 k-points) and 23 s (bands at 62 k-points) on 4 vCPUs (AMD EPYC).", "Our DFT code, HSE06 single point with band energies (10 atoms, 36 k-points, bands at 1 k-point): 43 s on 16 vCPUs (AMD EPYC).", "Our DFT code, r²SCAN single point with band energies (10 atoms, 135 k-points, bands at 4 k-points): 14 s on 4 vCPUs (AMD EPYC).", "Our DFT code, r²SCAN DFPT Γ-point phonons, permittivity and Born charges with their ground state (10 atoms, 60 k-points, further k-points of its own for the field's response): 54 s on 16 vCPUs (AMD EPYC).", "pydefect, finite-size charge corrections, 11 runs: 2 to 3 s each on 4 vCPUs (AMD EPYC), summing to 30 s.", "Its runs, timed or not, include those on the perfect crystal, and the semilocal search for the defect's structures."]}}